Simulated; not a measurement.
{"formula": "CdNiF4", "space_group": "Cmmm", "property": "electric field gradients and quadrupole couplings", "method": {"name": "r²SCAN+U (U = 2.4 eV on Ni)", "program": "our DFT code", "known_error": "In our tests on 74 crystals, none a known magnet or with a U, 83 quadrupole couplings lay typically 10% from the measured ones, but small ones can be far off, and in four salts with nearly degenerate d orbitals Fe's Mössbauer splittings were mostly 1.6 to 3 times too large."}, "notes": ["The gradients are for atoms at rest. Vzz is the tensor's principal value of largest size. A coupling is the size of eQVzz/h, for the isotope's tabulated quadrupole moment Q (Stone, IAEA, INDC(NDS)-0833, 2021). A site's number counts its element's sites in the structure's order.", "The gradient at Ni is less sure than the known error says. In our repeats of gradients over 0.3 × 10²¹ V/m² that passed our other checks, our DFT code's and VASP's sizes differed by over a quarter at 17 of 48 sites of Ni and 12 of 44 of Ir, against 4% of all others.", "The gradients are those of the magnetic state, whose order, uneven filling of the orbitals or slight distortion can give a site a gradient or an asymmetry that the structure's symmetry forbids. Where it makes a site's atoms differ, the largest is given. An NQR line leaves out the hyperfine field of that order, which would split it.", "The remaining notes are on the crystal's structure and ground state.", "In our tests on five chlorides and bromides, the gap in r²SCAN with a U was up to 1.5 eV too narrow. We have tested no fluoride, whose gap may be several eV too narrow.", "r²SCAN+U can choose the wrong magnetic order, or give one to a crystal that really has none."], "caution": "Some of these results are doubtful; see the notes after them.", "values": {"sites": {"Cd": {"Vzz_1e21_V_per_m2": 0.093, "asymmetry": 0.2}, "Ni": {"Vzz_1e21_V_per_m2": -3.17, "asymmetry": 0.12, "Vzz_axis": "along a (towards a neighbouring F)", "isotope": "61Ni", "quadrupole_coupling_size_MHz": 12.4, "highest_NQR_line_MHz": 6.22}, "F1": {"Vzz_1e21_V_per_m2": 7.9, "asymmetry": 1.0}, "F2": {"Vzz_1e21_V_per_m2": -8.54, "asymmetry": 0.11}}}, "structure": {"cell": {"a": 6.95, "b": 6.978, "c": 3.252}, "sites": [["Cd", "2a", 0, 0, 0], ["Ni", "2c", 0.5, 0, 0.5], ["F", "4h", 0.2153, 0, 0.5], ["F", "4i", 0, 0.3195, 0]], "relaxed_in": "r²SCAN+U (U = 2.4 eV on Ni)", "starting_structure": "a calculated one from the Alexandria database"}, "ground_state": {"method": "r²SCAN+U", "program": "our DFT code", "energy_above_hull_meV_per_atom": 49, "magnetic_order": "antiferromagnetic"}, "notes_on_the_results": {"notes": ["By Löwdin's projections, Ni's d orbitals hold 8.18 electrons, and dxy + dx²−y² − (dxz + dyz)/2 − dz² is −0.02, with z along the axis of Vzz. These counts move charge from anions to cations, so they compare only between sites with like neighbours, and to about 0.03 electron. A positive imbalance makes Vzz more positive, but uneven p orbitals, which aren't counted, often outweigh it.", "Where the asymmetry is near 1, Vzz's sign and axis say little."]}, "run_times": {"this_property": ["Our DFT code, r²SCAN+U single point with electric field gradients (12 atoms, 256 k-points, spin-polarised): 12 s on 16 vCPUs (AMD EPYC).", "Our DFT code, r²SCAN+U single point (12 atoms, 256 k-points, spin-polarised): 30 s on 16 vCPUs (Intel Xeon).", "Together these used 11 vCPU-minutes."]}}